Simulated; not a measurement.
{"material": "amorphous Ta₇₇Al₂₃ oxide", "nominal_atomic_percent": {"Al": 7.03, "O": 69.42, "Ta": 23.55}, "how_its_cells_were_made": "The learned potential PET-MAD-S 1.6 cooled 6 melts of about 98 atoms (starting temperature 4100 to 4400 K) at 91 to 97 K/ps, with its pressure corrected to DFT's, to 45% of their starting temperature, and then to 300 K in a few ps. VASP, in r²SCAN+rVV10 without spin, then relaxed each glass's atoms and volume at 0 K. Springs kept the hot anions from pairing. So fast a quench leaves more disorder than a real glass has, and the composition may really crystallise or unmix.", "cell": "Number 4 of 6. One cell's values scatter about the glass's.", "atoms_in_the_cell": {"Al": 7, "O": 68, "Ta": 23}, "structure": {"method": "A learned potential's quench, last relaxed in r²SCAN+rVV10 by our DFT code.", "cubic_cell_side_angstrom": 10.886, "positions_angstrom": {"Al": [[0.56, 0.73, 0.42], [0.83, 10.48, 3.28], [10.03, 8.92, 10.46], [6.54, 4.9, 10.52], [6.98, 4.78, 5.62], [4.58, 0.27, 6.7], [2.71, 2.45, 10.83]], "O": [[3.74, 1.88, 6.76], [3.17, 10.67, 7.71], [4.58, 2.33, 3.93], [8.55, 7.26, 3.08], [10.02, 5.33, 8.32], [9.46, 7.68, 6.5], [6.33, 3.17, 6.07], [7.46, 9.3, 5.27], [5.14, 5.1, 5.07], [6.58, 6.29, 6.66], [9.61, 2.84, 2.17], [9.51, 2.89, 5.43], [4.8, 10.86, 4.97], [7.5, 4.86, 3.94], [5.1, 9.08, 9.14], [10.65, 0.41, 2.06], [6.11, 7.55, 1.23], [1.23, 2.4, 0.91], [0.36, 5.05, 5.78], [6.65, 9.99, 10.81], [9.34, 10.62, 6.86], [1.06, 3.01, 7.26], [7.48, 8.22, 8.16], [2.45, 0.45, 2.87], [10.7, 4.46, 10.69], [5.33, 0.77, 1.61], [7.97, 0.93, 1.07], [6.99, 9.72, 2.7], [3.28, 7.16, 1.35], [8.53, 4.98, 6.53], [5.95, 7.33, 3.89], [0.62, 9.87, 10.87], [9.35, 2.57, 8.0], [4.07, 6.85, 8.17], [2.82, 3.17, 9.2], [0.54, 3.53, 3.64], [3.77, 3.26, 1.01], [4.54, 9.49, 3.02], [10.2, 5.61, 2.04], [2.42, 8.53, 9.71], [4.1, 4.55, 7.28], [4.76, 8.42, 6.03], [0.48, 0.76, 4.59], [7.5, 0.94, 9.2], [9.39, 8.97, 1.27], [4.76, 5.3, 10.39], [0.59, 0.62, 8.04], [10.19, 1.33, 10.27], [7.4, 5.63, 9.19], [1.61, 5.82, 8.35], [0.52, 7.28, 0.57], [6.1, 10.67, 7.34], [3.72, 9.72, 0.63], [7.48, 5.29, 1.04], [4.84, 0.78, 9.84], [10.18, 9.32, 3.9], [5.13, 5.32, 2.35], [2.77, 3.88, 4.98], [2.27, 0.88, 10.04], [2.92, 6.45, 5.36], [2.25, 5.4, 10.62], [2.02, 4.98, 2.43], [9.87, 7.39, 9.51], [8.67, 0.73, 3.81], [0.6, 6.9, 3.86], [8.98, 9.92, 9.42], [6.45, 3.15, 10.57], [1.3, 8.98, 2.43]], "Ta": [[3.63, 5.14, 1.32], [4.58, 6.51, 6.37], [2.11, 8.46, 0.79], [10.16, 2.04, 3.95], [10.18, 3.94, 6.92], [2.13, 1.71, 8.02], [4.52, 3.33, 5.6], [9.61, 0.82, 8.62], [3.35, 5.26, 8.93], [10.34, 7.45, 2.52], [6.41, 1.35, 10.76], [1.65, 5.29, 4.47], [8.33, 6.48, 7.87], [0.36, 5.97, 9.81], [8.68, 10.61, 2.21], [5.6, 9.24, 1.33], [4.23, 0.68, 3.16], [5.75, 9.0, 4.55], [6.92, 9.85, 8.81], [7.01, 6.07, 2.65], [9.26, 9.26, 5.63], [3.57, 10.02, 9.5], [0.13, 3.93, 1.72]]}}, "density": {"method": "The volume that VASP's r²SCAN+rVV10 gave after the learned potential's quench.", "known_error": "It was 4% from the measured density (root mean square) in 45 oxide glasses and dense films.", "g_per_cm3": 7.0}, "thermal_conductivity": {"method": "Calculated by the harmonic theory of Allen and Feldman, in r²SCAN+rVV10 without spin, by our plane-wave PAW DFT code. That relaxed the cell's atoms again at its volume, to 0.003 eV/Å, and found its force constants by perturbation theory, at 500 eV and Γ. They were interpolated to 4×4×4 wavevectors, with the long-ranged forces of the Born charges. A mode's diffusivity sums its couplings to the others by the heat flux, and we gave that sum's delta function a Gaussian's standard deviation of 1.2 meV, which is four spacings of the lower half of the modes. The modes have Bose–Einstein statistics, and the structure is frozen at every temperature. Anharmonicity, the long free paths of sound waves, any electrons' heat and a film's interfaces are left out.", "known_error": "It usually reads low, and it failed its check on films. For about 55 bulk oxide glasses at room temperature, it gave a median 0.8 of the measured value, and 0.65 to 1.1 for eight in ten. About a quarter of those were measured as diffusivities, which we multiplied by our own heat capacities. For 19 oxide and nitride films the median was 0.8 too, but that range was 0.5 to 1.6, and it predicted the changes between one laboratory's films no better than assuming none. In–Zn and In–Ga–Zn oxides read 0.45 to 0.75, and no oxide of Hf or Zr could be checked. Other temperatures are nearly unchecked, and the cold values can be much lower still, as Si₃N₄'s was at 100 K.", "at_300_k_w_per_m_k": 0.685, "along_x_y_and_z_at_300_k_w_per_m_k": [0.666, 0.729, 0.661], "by_temperature_w_per_m_k": {"100 K": 0.335, "150 K": 0.46, "200 K": 0.555, "250 K": 0.629, "300 K": 0.685, "400 K": 0.762, "500 K": 0.809, "600 K": 0.838}}, "dielectric_response": {"method": "Perturbation theory in r²SCAN+rVV10 by our DFT code, on a shifted 2×2×2 mesh, with the ions' part from the harmonic modes at Γ. One soft mode can dominate that part in a cell.", "known_error": "These weren't themselves checked against measurements. In 356 oxide cells both constants were a median 2% above those of a method in VASP, whose static constant erred by about 25% against measured oxides. That one was 1.6 to 1.8 times too high for five of nine films with much La or Zr, and only 0.4 to 0.6 of the four highest measured constants, those of Nb₂O₅, SrTa₂O₆, LaLuO₃ and a bismuth borate.", "electronic_dielectric_constant": 4.03, "static_dielectric_constant": 18.4, "mean_born_charges_e": {"Al": 3.19, "O": -2.34, "Ta": 5.94}}, "run_times": ["r²SCAN+rVV10 relaxation, perturbation theory with a field and Allen–Feldman sums in our DFT code (98 atoms): 444 s on 16 vCPUs (AMD EPYC)."]}